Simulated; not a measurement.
{"material": "amorphous Si₆₆Zr₁₉La₁₅ oxynitride with 35% N", "nominal_atomic_percent": {"La": 5.69, "N": 21.73, "O": 40.36, "Si": 25.02, "Zr": 7.2}, "how_its_cells_were_made": "The learned potential PET-MAD-S 1.6 cooled 6 melts of about 100 atoms (starting temperature 3500 to 4100 K) at 77 to 91 K/ps, with its pressure corrected to DFT's, to 45% of their starting temperature, and then to 300 K in a few ps. VASP, in r²SCAN+rVV10 without spin, then relaxed each glass's atoms and volume at 0 K. Springs kept the hot anions from pairing. So fast a quench leaves more disorder than a real glass has, and the composition may really crystallise or unmix.", "cells": 6, "density": {"method": "The volume that VASP's r²SCAN+rVV10 gave after the learned potential's quench.", "known_error": "It was 4% from the measured density (root mean square) in 45 oxide glasses and dense films.", "g_per_cm3": 3.97}, "thermal_conductivity": {"method": "Calculated by the harmonic theory of Allen and Feldman, in r²SCAN+rVV10 without spin, by our plane-wave PAW DFT code. That relaxed each cell's atoms again at its volume, to 0.003 eV/Å, and found its force constants by perturbation theory, at 500 eV and Γ. They were interpolated to 4×4×4 wavevectors, with the long-ranged forces of the Born charges. A mode's diffusivity sums its couplings to the others by the heat flux, and we gave that sum's delta function a Gaussian's standard deviation of 1.4 to 1.5 meV, which is four spacings of the lower half of the modes. The modes have Bose–Einstein statistics, and the structure is frozen at every temperature. Anharmonicity, the long free paths of sound waves, any electrons' heat and a film's interfaces are left out.", "known_error": "It usually reads low, and it failed its check on films. For about 55 bulk oxide glasses at room temperature, it gave a median 0.8 of the measured value, and 0.65 to 1.1 for eight in ten. About a quarter of those were measured as diffusivities, which we multiplied by our own heat capacities. For 19 oxide and nitride films the median was 0.8 too, but that range was 0.5 to 1.6, and it predicted the changes between one laboratory's films no better than assuming none. In–Zn and In–Ga–Zn oxides read 0.45 to 0.75, and no oxide of Hf or Zr could be checked. Other temperatures are nearly unchecked, and the cold values can be much lower still, as Si₃N₄'s was at 100 K.", "numerical_tests": "In tests on three to fourteen oxide cells each, other k-points, a higher cutoff or HSE06 moved the value at 300 K by under 2%. Twice the atoms moved Al₂O₃'s by 2%, and SiO₂'s by −1 ± 8%. VASP's force constants, with our own sum, agreed within 3% in two cells.", "at_300_k_w_per_m_k": 0.795, "its_standard_error_over_the_cells": 0.02, "by_cell_at_300_k_w_per_m_k": {"1": 0.722, "2": 0.853, "3": 0.796, "4": 0.745, "5": 0.827, "6": 0.83}, "thermal_diffusivity_at_300_k_mm2_per_s": 0.388, "by_temperature_w_per_m_k": {"100 K": 0.367, "150 K": 0.526, "200 K": 0.643, "250 K": 0.73, "300 K": 0.795, "400 K": 0.884, "500 K": 0.939, "600 K": 0.974}}, "minimum_thermal_conductivity": {"method": "Cahill and Pohl's formula, for comparison, with the speeds of sound from Voigt's averages of VASP's r²SCAN+rVV10 elastic constants. For those a learned potential proposed how the ions follow a strain.", "known_error": "For about 75 oxides and nitrides, the value at 300 K was a median 1.0 times the measured one, and 0.7 to 1.6 for eight in ten. Such cells' Young's moduli average about a fifth under the measured ones, so the speeds are probably a tenth low.", "longitudinal_and_transverse_speeds_km_per_s": [6.17, 3.43], "at_300_k_w_per_m_k": 1.1, "at_high_temperature_w_per_m_k": 1.3}, "thermodynamics": {"method": "Our harmonic sums over the same r²SCAN+rVV10 modes of our DFT code, at constant volume.", "known_error": "They weren't checked against measurements. They leave out anharmonicity, expansion, the glass transition and the configurational entropy.", "heat_capacity_j_per_g_k": {"100 K": 0.187, "150 K": 0.293, "200 K": 0.383, "250 K": 0.457, "300 K": 0.517, "400 K": 0.604, "500 K": 0.66, "600 K": 0.697}, "vibrational_entropy_at_300_k_j_per_k_and_mole_of_atoms": 15.3, "zero_point_energy_mev_per_atom": 92.3}, "vibrations": {"method": "Our sums over the same harmonic r²SCAN+rVV10 modes and Allen–Feldman diffusivities of our DFT code, with the cells pooled. A participation ratio is 1 where all atoms share a mode's energy equally.", "known_error": "They weren't checked against measurements. In four cells of various glasses, VASP's wavenumbers agreed within about 5 cm⁻¹ (root mean square). So small a cell describes the lowest band poorly, and overstates a localised mode's participation ratio.", "columns": ["per cent of the modes", "their mean diffusivity in mm²/s", "per cent of the conductivity at 300 K", "their mean participation ratio at Γ", "per cent of the infrared intensity at Γ, by the Born charges of every cell"], "by_wavenumber_per_cm": {"0 to 100": [5.9, 0.674, 15.9, 0.14, 0.7], "100 to 200": [13.4, 0.479, 24.8, 0.32, 3.2], "200 to 300": [14.0, 0.413, 20.6, 0.42, 5.3], "300 to 400": [12.6, 0.363, 14.7, 0.43, 6.9], "400 to 500": [11.4, 0.336, 10.7, 0.41, 9.6], "500 to 600": [8.8, 0.271, 5.6, 0.35, 9.0], "600 to 700": [6.4, 0.193, 2.3, 0.25, 6.7], "700 to 800": [6.2, 0.179, 1.7, 0.22, 10.9], "800 to 900": [6.1, 0.182, 1.3, 0.18, 14.7], "900 to 1000": [7.2, 0.208, 1.3, 0.17, 19.0], "1000 to 1100": [5.7, 0.225, 0.9, 0.14, 9.7], "1100 to 1200": [1.8, 0.141, 0.1, 0.05, 3.4], "1200 to 1300": [0.4, 0.054, 0.0, 0.03, 0.9]}}, "dielectric_response": {"method": "Perturbation theory in r²SCAN+rVV10 by our DFT code, on a shifted 2×2×2 mesh, with the ions' part from the harmonic modes at Γ. One soft mode can dominate that part in a cell, so these are medians over every cell.", "known_error": "These weren't themselves checked against measurements. In 356 oxide cells both constants were a median 2% above those of a method in VASP, whose static constant erred by about 25% against measured oxides. That one was 1.6 to 1.8 times too high for five of nine films with much La or Zr, and only 0.4 to 0.6 of the four highest measured constants, those of Nb₂O₅, SrTa₂O₆, LaLuO₃ and a bismuth borate.", "electronic_dielectric_constant": 3.76, "static_dielectric_constant": 12.7, "mean_born_charges_e": {"La": 4.08, "N": -2.46, "O": -2.1, "Si": 3.3, "Zr": 4.68}}, "run_times": ["r²SCAN+rVV10 relaxation, perturbation theory with a field and Allen–Feldman sums in our DFT code, 6 runs (98 to 103 atoms): 363 to 488 s each on 16 vCPUs (AMD EPYC)."]}